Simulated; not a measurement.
{"formula": "Hf2Fe", "space_group": "I4/mcm", "property": "relaxed structure and formation energy", "method": {"name": "r²SCAN", "program": "dft", "known_error": "On magnetic metals in our tests, it missed measured formation enthalpies by 0.08 eV per atom and volumes by 2% on average. Its competing phases and elements may have used any of our builds. Put on one zero, their energies agreed within 0.13 meV per atom in nine of ten, but about one magnetic run in fifty ended in another state."}, "notes": ["A learned potential took the relaxation's first steps, and DFT finished it. No distortion of lower symmetry was looked for, except any that an order of spins or orbitals brings, so the crystal may be unstable against one.", "The values with spin–orbit coupling rest on a further run, with no atom moved and the spins started along c. All the others leave it out.", "The hull is built from a list of measured and predicted phases of these elements, in the same method. Most of those were relaxed by a learned potential and then loosely by DFT, which in a few left the potential's cell as it was.", "In our tests the cohesive energies of 22 transition metals missed by 0.4 eV per atom on average, and a compound carries its elements' errors in proportion.", "The states at the Fermi level are averaged over about 0.1 eV.", "r²SCAN puts the magnetic metals Cr, Fe and Co too low in energy beside many of their compounds, so one that has been made can seem unstable, most of all where that element is among its competing phases. In our tests, the formation energies of CoSb, Co₂P, Zr₂Co, HfCo₂, FeGe, FeSi and Cr₃Si lay about 0.1 to 0.2 eV per atom above measured ones, but those of Pt's alloys with Cr or Fe (CrPt₃, FePt, FePt₃ and Fe₃Pt) lay about as far below.", "r²SCAN can give a metal moments that are too large, or that the real one lacks, and can choose the wrong order."], "caution": "Some of these results are doubtful; see the notes after them.", "structure": {"cell": {"a": 6.187, "c": 5.675}, "sites": [["Hf", "8h", 0.1783, 0.6783, 0], ["Fe", "4a", 0, 0, 0.25]], "relaxed_in": "r²SCAN", "before_relaxation": {"source": "a calculated one from the Alexandria database", "space_group": "I4/mcm", "cell": {"a": 6.191, "c": 5.679}, "sites": [["Hf", "8h", 0.1797, 0.6797, 0], ["Fe", "4a", 0, 0, 0.25]]}}, "values": {"formation_energy_eV_per_atom": -0.003, "energy_above_hull_meV_per_atom": 125, "cohesive_energy_eV_per_atom": 5.8, "band_gap_eV": 0.0, "states_at_fermi_level_per_eV_per_atom": 0.84, "unenhanced_sommerfeld_coefficient_mJ_per_K2_per_mol_of_atoms": 1.97, "density_g_per_cm3": 12.62, "volume_Å3_per_atom": 18.1, "magnetic_order": "antiferromagnetic", "kind_of_order_is_decided_in_this_method": false, "net_moment_μB_per_formula_unit": 0.0, "formation_energy_with_spin_orbit_eV_per_atom": -0.012, "band_gap_with_spin_orbit_eV": 0.0, "states_at_fermi_level_with_spin_orbit_per_eV_per_atom": 0.86, "dimensions_of_bonding": 3, "is_polar": false, "nearest_neighbours_Å": {"Hf–Fe": 2.68}, "neighbours": {"Hf": "4 Fe at 2.68 Å and 11 Hf at 3.10 to 3.59 Å", "Fe": "8 Hf at 2.68 Å and 2 Fe at 2.84 Å"}, "lowest_mixture_of_other_formulas": [{"formula": "HfFe2", "space_group": "Fd-3m", "share_of_atoms": 0.5, "formation_energy_eV_per_atom": -0.256, "structure_is_from": "the Materials Project"}, {"formula": "Hf", "share_of_atoms": 0.5}], "energy_above_that_mixture_meV_per_atom": 125}, "measured": ["Measured on Hf2Fe (Fd-3m): volume 18.29 Å³/atom (diffraction)."], "notes_on_the_results": {"notes": ["The formation energy is relative to hcp Hf and ferromagnetic bcc Fe.", "Another structure of this formula, a measured one (COD 1525330) in space group Fd-3m, lies 44 meV per atom below the crystal. That structure has a formation energy of −0.047 eV per atom and 18.2 Å³ per atom, and is listed with 24 atoms in its primitive cell. On its own mesh of k-points, that structure's gap is zero in r²SCAN.", "The relaxed crystal is itself among the listed phases, one built by analogy.", "The magnetic order is undecided, since the lowest states are too close to rank with confidence."]}, "run_times": {"relaxation_and_ground_state": ["The learned potential PET-OMat, first guess at the structure, which DFT may not use (6 atoms): 12 s on 4 vCPUs (Intel Xeon).", "r²SCAN single point, 17 runs: from 6 s (6 atoms, 8×8×8 k-mesh, light settings) to 66 s (12 atoms, 256 k-points, spin-polarised, light settings) on 4 vCPUs, summing to 8.2 min.", "r²SCAN single point, 10 runs (spin-polarised): from 17 s (12 atoms, 384 k-points) to 82 s (24 atoms, 128 k-points, light settings) on 16 vCPUs, summing to 7.0 min.", "r²SCAN relaxation, 9 runs (spin-polarised): from 8 s (6 atoms, 7×7×7 k-mesh, 2 steps) to 34 s (12 atoms, 144 k-points, 7 steps) on 16 vCPUs, summing to 2.6 min.", "r²SCAN single point with band energies (6 atoms, 768 k-points, bands at 197 k-points, spin-polarised): 20 s on 16 vCPUs (AMD EPYC).", "r²SCAN single point with density of states (6 atoms, 192 k-points, 1,536-point k-mesh for the density of states, spin-polarised): 26 s on 4 vCPUs (AMD EPYC).", "r²SCAN+SOC single point with density of states (6 atoms, 192 k-points, 1,536-point k-mesh for the density of states): 48 s on 16 vCPUs (AMD EPYC).", "Together these used 3.5 vCPU-hours."]}}